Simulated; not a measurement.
{"formula": "Hf4MoPd3", "space_group": "P4/mmm", "property": "electric field gradients and quadrupole couplings", "method": {"name": "r²SCAN", "program": "our DFT code", "known_error": "In our tests on 74 crystals, 83 quadrupole couplings of various elements lay typically 10% from the measured ones, and within 25% four times in five, though small ones can be far off."}, "notes": ["The gradients are for atoms at rest. Vzz is the tensor's principal value of largest size. A coupling is the size of eQVzz/h, for the isotope's tabulated quadrupole moment Q (Stone, IAEA, INDC(NDS)-0833, 2021). A site's number counts its element's sites in the structure's order.", "Spin–orbit coupling is left out, which can move the gradients at and beside Hf. In our tests it moved some heavy elements' by next to nothing, and Bi's in Bi₂Se₃ by over half."], "caution": "Some of these results are doubtful; see the notes after them.", "structure": {"cell": {"a": 3.302, "c": 13.295}, "sites": [["Hf", "2g", 0, 0, 0.1193], ["Hf", "2g", 0, 0, 0.3744], ["Mo", "1c", 0.5, 0.5, 0], ["Pd", "1d", 0.5, 0.5, 0.5], ["Pd", "2h", 0.5, 0.5, 0.2507]], "relaxed_in": "r²SCAN", "starting_structure": "a calculated one from the Alexandria database"}, "values": {"sites": {"Hf1": {"Vzz_1e21_V_per_m2": 3.61, "asymmetry": 0.0, "Vzz_axis": "along c", "isotope": "177Hf", "quadrupole_coupling_size_MHz": 294, "highest_NQR_line_MHz": 63.0}, "Hf2": {"Vzz_1e21_V_per_m2": 2.04, "asymmetry": 0.0, "Vzz_axis": "along c", "isotope": "177Hf", "quadrupole_coupling_size_MHz": 166, "highest_NQR_line_MHz": 35.7}, "Mo": {"Vzz_1e21_V_per_m2": 11.7, "asymmetry": 0.0, "isotope": "95Mo", "quadrupole_coupling_size_MHz": 6.21, "highest_NQR_line_MHz": 1.86}, "Pd1": {"Vzz_1e21_V_per_m2": null}, "Pd2": {"Vzz_1e21_V_per_m2": -5.25, "asymmetry": 0.0, "isotope": "105Pd", "quadrupole_coupling_size_MHz": 83.8, "highest_NQR_line_MHz": 25.1}}}, "ground_state": {"method": "r²SCAN", "program": "our DFT code", "energy_above_hull_meV_per_atom": 58, "magnetic_order": "none"}, "notes_on_the_results": {"notes": ["In 10²¹ V/m², Vzz comes out as +0.09 (asymmetry 0.00) at Pd1. That isn't given as a value, since it changes much with the k-points.", "The gradient at Pd2 is what is left of large parts that cancel. In our repeats of gradients over 0.3 × 10²¹ V/m² that passed our other checks, our DFT code's and VASP's sizes differed by over a quarter at 3 of 36 sites of Pd and 12 of 55 of Pt.", "At Mo and Pd2, a coarser mesh of k-points may change the gradient by up to a quarter, or by 0.04 × 10²¹ V/m² where it is small."]}, "run_times": {"this_property": ["Our DFT code, r²SCAN single point with electric field gradients (8 atoms, 2,704 k-points): 18 s on 16 vCPUs (AMD EPYC).", "Our DFT code, r²SCAN single point with electric field gradients (8 atoms, 1,350 k-points): 1.7 min on 4 vCPUs (Intel Xeon).", "Together these used 12 vCPU-minutes."]}}